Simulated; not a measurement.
{"formula": "WO(SO4)2", "space_group": "P2_1/c", "property": "dielectric response", "method": {"name": "r²SCAN perturbation theory for the field, and r²SCAN+rVV10 finite displacements for the vibrations, at 0 K", "program": "dft", "known_error": "In our tests against measurements, in r²SCAN, electronic permittivities under 5, in transition metals' compounds, were typically 10% off (4 crystals), and static ones under 20 were 4% off (85, mostly measured at room temperature)."}, "notes": ["The indices and the reflectance, at normal incidence, hold well below the gap and above the vibrations, and the polarisability is by Clausius and Mossotti's relation. A single permittivity is a mean over directions, and the single index and the reflectance follow from the mean electronic permittivity. The principal indices are listed lowest first, and the birefringence is their spread.", "Tensors have x along a and y in the plane of a and b, and a Born tensor is that of the atom at its site's listed position, with a row for each direction of the field. An element's sites are numbered in the structure's order.", "The listed frequencies are harmonic, at Γ and transverse, with each degenerate set given once. Stability away from Γ wasn't calculated.", "The values leave out spin–orbit coupling.", "The remaining notes are on the crystal's structure and ground state.", "In a wide-gap oxide of Ti, V, Nb, Ta, Mo or W, the gap in r²SCAN+rVV10 is typically 0 to 15% below the measured edge of absorption, by our tests.", "With spin–orbit coupling a gap in r²SCAN+rVV10 is usually too narrow, so it needn't be nearer the real one than the gap without."], "caution": "The crystal's structure or ground state is in some doubt; see the notes after the results.", "values": {"static_permittivity": 4.95, "electronic_permittivity": 2.81, "ionic_permittivity": 2.15, "refractive_index": 1.68, "principal_refractive_indices": [1.644, 1.65, 1.732], "birefringence": 0.088, "reflectance_below_the_gap": 0.064, "electronic_polarisability_Å3_per_formula_unit": 14.5, "static_permittivity_tensor": [[4.41, 0, -1.04], [0, 4.92, 0], [-1.04, 0, 5.53]], "electronic_permittivity_tensor": [[2.87, 0, -0.15], [0, 2.72, 0], [-0.15, 0, 2.83]], "born_charges_e": [{"site": "W", "mean": 4.52, "tensor": [[4.28, 0.05, -0.38], [-0.29, 4.4, 0.73], [-0.53, -0.22, 4.87]]}, {"site": "S1", "mean": 3.71, "tensor": [[3.86, 0.18, -1.3], [0.2, 2.7, -1.74], [-0.59, -0.69, 4.57]]}, {"site": "S2", "mean": 3.47, "tensor": [[3.34, 0.45, 0.52], [0.74, 3.73, -1.38], [0.55, -0.85, 3.33]]}, {"site": "O1", "mean": -1.35, "tensor": [[-1.83, 0.16, 0.74], [0.4, -0.91, -0.27], [0.97, 0, -1.3]]}, {"site": "O2", "mean": -1.33, "tensor": [[-1.84, 0.14, 0.67], [0.41, -0.99, -0.28], [0.91, -0.1, -1.16]]}, {"site": "O3", "mean": -1.85, "tensor": [[-0.73, 0.5, 0.69], [0.06, -1.87, -1.76], [0, -1.54, -2.94]]}, {"site": "O4", "mean": -1.72, "tensor": [[-1.17, 0.3, -0.7], [0.51, -1.54, 1.41], [-0.96, 0.96, -2.43]]}, {"site": "O5", "mean": -1.22, "tensor": [[-1.1, -0.53, 0.25], [-0.66, -1.6, 0.39], [0.32, 0.2, -0.95]]}, {"site": "O6", "mean": -1.01, "tensor": [[-1.48, 0.11, 0.03], [0.12, -0.65, 0.26], [-0.05, 0.11, -0.9]]}, {"site": "O7", "mean": -1.26, "tensor": [[-1.15, 0.39, 0.32], [0.64, -1.75, -0.33], [0.21, -0.13, -0.88]]}, {"site": "O8", "mean": -0.91, "tensor": [[-0.78, -0.2, -0.47], [-0.21, -0.64, -0.4], [-0.44, -0.32, -1.31]]}, {"site": "O9", "mean": -1.06, "tensor": [[-1.4, 0.26, -0.36], [0.37, -0.89, -0.09], [-0.39, 0.04, -0.89]]}], "infrared_active_frequencies_cm-1": [42, 61, 68, 84, 86, 101, 111, 118, 135, 162, 164, 179, 182, 197, 204, 232, 245, 246, 262, 278, 280, 295, 296, 303, 309, 314, 319, 320, 341, 353, 358, 398, 400, 443, 444, 511, 525, 533, 534, 573, 573, 590, 596, 616, 619, 624, 637, 669, 674, 720, 723, 896, 901, 928, 940, 957, 961, 962, 969, 986, 1037, 1048, 1055, 1187, 1187, 1374, 1376, 1410, 1411], "permittivity_that_each_adds": [0.02, 0.01, 0.01, 0.04, 0.0, 0.0, 0.02, 0.02, 0.05, 0.17, 0.12, 0.09, 0.03, 0.05, 0.0, 0.02, 0.02, 0.01, 0.11, 0.06, 0.02, 0.02, 0.03, 0.01, 0.0, 0.26, 0.0, 0.02, 0.03, 0.0, 0.0, 0.0, 0.0, 0.02, 0.02, 0.0, 0.0, 0.01, 0.0, 0.02, 0.0, 0.02, 0.0, 0.05, 0.0, 0.02, 0.04, 0.04, 0.13, 0.02, 0.01, 0.03, 0.0, 0.06, 0.02, 0.0, 0.01, 0.07, 0.01, 0.06, 0.06, 0.01, 0.03, 0.01, 0.04, 0.0, 0.05, 0.01, 0.0], "other_optical_frequencies_cm-1": [31, 36, 51, 61, 75, 82, 96, 104, 123, 124, 141, 153, 169, 178, 178, 185, 185, 196, 231, 237, 238, 264, 273, 273, 285, 287, 297, 304, 319, 323, 328, 348, 348, 360, 369, 369, 442, 450, 511, 527, 548, 549, 573, 574, 592, 600, 616, 621, 626, 650, 667, 685, 709, 712, 900, 902, 928, 934, 955, 964, 967, 978, 989, 1041, 1051, 1086, 1119, 1122, 1383, 1389, 1405, 1408], "highest_polar_longitudinal_frequency_cm-1": 1436}, "structure": {"cell": {"a": 7.429, "b": 11.686, "c": 8.97, "beta": 124.24}, "sites": [["W", "4e", 0.1699, 0.1476, 0.2518], ["S", "4e", 0.0477, 0.6725, 0.0868], ["S", "4e", 0.3146, 0.5255, 0.6395], ["O", "4e", 0.0295, 0.7489, 0.7127], ["O", "4e", 0.059, 0.0683, 0.3919], ["O", "4e", 0.1152, 0.2124, 0.6032], ["O", "4e", 0.1481, 0.5925, 0.484], ["O", "4e", 0.2535, 0.5203, 0.7778], ["O", "4e", 0.2592, 0.6577, 0.1283], ["O", "4e", 0.2733, 0.1023, 0.0912], ["O", "4e", 0.4043, 0.1962, 0.4315], ["O", "4e", 0.4703, 0.0621, 0.7884]], "relaxed_in": "r²SCAN+rVV10", "starting_structure": "a measured one from the Crystallography Open Database"}, "ground_state": {"method": "r²SCAN+rVV10", "program": "dft", "energy_above_hull_meV_per_atom": 0, "magnetic_order": "none"}, "notes_on_the_results": {"notes": ["Light that passes straight through the layers has indices of 1.650 and 1.726, which differ by 0.076.", "For a field straight across the layers the static permittivity is 3.79. Of the 2.15 that the ions add to the mean permittivity, 0.26 comes from the vibration at 314 cm⁻¹ (kinetic energy 65% O and 27% W). The lowest vibration that adds 0.1 or more is at 162 cm⁻¹ (80% O and 14% S), and adds 0.17. The polar vibrations' mean frequency, weighted by what each adds and taken over inverse squares, is 260 cm⁻¹. That leaves out those under 111 cm⁻¹, which together add only 0.09.", "The lowest optical vibration's kinetic energy is 60% O, 20% W and 19% S, and the highest one's 58% O and 42% S.", "The structure's symmetry forbids piezoelectricity.", "The remaining notes are on the crystal's structure and ground state.", "The ground state's band edges weren't searched for again with spin–orbit coupling, so its gap with that may be too wide."]}, "run_times": {"this_property": ["r²SCAN+rVV10 finite-difference Γ-point phonons with their ground state (48 atoms, 20 k-points): 13 min on 16 vCPUs (AMD EPYC).", "r²SCAN DFPT permittivity and Born charges with their ground state (48 atoms, 20 k-points, further k-points of its own for the field's response): 43 s on 16 vCPUs (AMD EPYC).", "Together these used 3.5 vCPU-hours."]}}